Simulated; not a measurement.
{"formula": "Cs4Y3PaS8", "space_group": "R-3m", "property": "electric field gradients and quadrupole couplings", "method": {"name": "r²SCAN+rVV10", "program": "dft", "known_error": "In our tests on 74 crystals, none a known magnet or with a U, 83 quadrupole couplings lay typically 10% from the measured ones, but small ones can be far off, and in four salts with nearly degenerate d orbitals Fe's Mössbauer splittings were mostly 1.6 to 3 times too large."}, "notes": ["The gradients are for atoms at rest. Vzz is the tensor's principal value of largest size. A coupling is the size of eQVzz/h, for the isotope's tabulated quadrupole moment Q (Stone, IAEA, INDC(NDS)-0833, 2021). A site's number counts its element's sites in the structure's order.", "Spin–orbit coupling is left out, which can move the gradients at and beside Pa. In our tests it moved some heavy elements' by next to nothing, and Bi's in Bi₂Se₃ by over half.", "The gradients are those of the magnetic state, whose order, uneven filling of the orbitals or slight distortion can give a site a gradient or an asymmetry that the structure's symmetry forbids. Where it makes a site's atoms differ, the largest is given. An NQR line leaves out the hyperfine field of that order, which would split it.", "The remaining notes are on the crystal's structure and ground state.", "Few compounds of Pa have been made, so a missing competing phase is likelier than usual.", "A partly filled 5f shell has several states in r²SCAN, and a calculation can end in one that is up to 0.1 eV per atom above the lowest, with another gap and another ranking of the magnetic orders.", "r²SCAN+rVV10 can give a metal moments that are too large, or that the real one lacks, and can choose the wrong order."], "caution": "Some of these results are doubtful; see the notes after them.", "values": {"sites": {"Cs1": {"Vzz_1e21_V_per_m2": -17.0, "asymmetry": 0.0, "isotope": "133Cs", "quadrupole_coupling_size_MHz": 1.41, "highest_NQR_line_MHz": 0.302}, "Cs2": {"Vzz_1e21_V_per_m2": -17.1, "asymmetry": 0.06, "isotope": "133Cs", "quadrupole_coupling_size_MHz": 1.42, "highest_NQR_line_MHz": 0.303}, "Y": {"Vzz_1e21_V_per_m2": 2.34, "asymmetry": 0.54}, "Pa": {"Vzz_1e21_V_per_m2": null}, "S1": {"Vzz_1e21_V_per_m2": -0.34, "asymmetry": 0.0, "Vzz_axis": "along c", "isotope": "33S", "quadrupole_coupling_size_MHz": 0.567, "highest_NQR_line_MHz": 0.283}, "S2": {"Vzz_1e21_V_per_m2": -0.75, "asymmetry": 0.48, "Vzz_axis": "towards a neighbouring Pa", "isotope": "33S", "quadrupole_coupling_size_MHz": 1.25, "highest_NQR_line_MHz": 0.649}}}, "structure": {"cell": {"a": 8.129, "c": 24.11}, "sites": [["Cs", "3a", 0, 0, 0], ["Cs", "9e", 0.5, 0, 0], ["Y", "9d", 0.5, 0, 0.5], ["Pa", "3b", 0, 0, 0.5], ["S", "6c", 0, 0, 0.2276], ["S", "18h", 0.1664, 0.8336, 0.5615]], "relaxed_in": "r²SCAN+rVV10", "starting_structure": "a calculated one from the Alexandria database"}, "ground_state": {"method": "r²SCAN+rVV10", "program": "dft", "energy_above_hull_meV_per_atom": 19, "magnetic_order": "antiferromagnetic", "kind_of_order_is_decided_in_this_method": false}, "notes_on_the_results": {"notes": ["In 10²¹ V/m², Vzz comes out as +11.4 (asymmetry 0.00) at Pa. That isn't given as a value, since the f shell may be partly filled, and this calculation can't be relied on for which of its orbitals are filled.", "By Löwdin's projections, S1's p orbital along the axis of Vzz holds 1.59 electrons, and the two across it 1.61 each on average; S2's p orbital along the axis of Vzz holds 1.55 electrons, and the two across it 1.58 each on average. These counts move charge from anions to cations, so they compare only between sites with like neighbours, and to about 0.03 electron. In our tests an imbalance of under 0.2 electron followed the gradient poorly.", "At Cs1, Cs2 and Y, a coarser mesh of k-points may change the gradient by up to a quarter, or by 0.04 × 10²¹ V/m² where it is small.", "The remaining notes are on the crystal's structure and ground state.", "The ground state's moments on protactinium are the spins alone, without the orbital moments that spin–orbit coupling brings. The real moments on protactinium, and their order, may be quite different, or they may vanish.", "The magnetic order is undecided, since the lowest states are too close to rank with confidence.", "The ground state's Fermi level lies about 0.4 eV above a gap of about 0.3 eV, with 2 electrons between them for every 32 atoms. r²SCAN puts the filled 5f levels of protactinium too high and the empty ones too low, which can close a gap."]}, "run_times": {"this_property": ["r²SCAN+rVV10 single point with electric field gradients, 2 runs (32 atoms, spin-polarised): 53 s (64 k-points) and 3.6 min (196 k-points) on 16 vCPUs (Intel Xeon).", "r²SCAN+rVV10 single point (32 atoms, 256 k-points, spin-polarised): 5.2 min on 16 vCPUs (Intel Xeon).", "Together these used 2.6 vCPU-hours."]}}